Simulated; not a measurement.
{"formula": "Ag2AmBr8", "space_group": "C2/m", "property": "effective masses", "method": {"name": "r²SCAN+rVV10 without spin–orbit coupling or phonons, as the bare bands' conductivity masses, averaged over each edge's carriers at 300 K", "program": "The DFT code and BoltzTraP2 26.3.1", "known_error": "We have no test on magnets or on bands as narrow as its electrons', whose masses depend strongly on the functional, and whose real carriers often hop as small polarons."}, "notes": ["A carrier's mass is the harmonic mean over directions.", "The distance to the next band is the least at one k-point, among the states within 0.1 eV of the edge.", "The masses are averaged over magnetic domains.", "The moments are held in their order, which a real crystal may have lost at 300 K. Another order, even of nearly the same energy, can halve or double a heavy mass.", "Values are capped at 50 mₑ. A heavier mass is only rough, and the interpolation's noise can make it far too light.", "In reality an actinide's 5f bands are much changed by spin–orbit coupling and by correlation, which are left out, so the figures for any edge that is made of them are only a rough guide.", "The remaining notes are on the crystal's structure and ground state.", "Nearly all the compounds of Am from which the hull is built are copies of like elements' compounds, so a missing competing phase is likelier than usual.", "A partly filled 5f shell has several states in r²SCAN, and a calculation can end in one that is up to 0.1 eV per atom above the lowest, with another gap and another ranking of the magnetic orders. In our tests against measurement, r²SCAN bound trivalent americium too weakly, by about 0.8 eV for each Am atom, and tetravalent by 0.4. So it can make americium divalent where it really isn't.", "The ground state's moments on americium are the spins alone, without the orbital moments that spin–orbit coupling brings. In trivalent americium, the usual kind, the orbital moment cancels the spin, so americium may really have no moment.", "r²SCAN puts the filled 5f levels of americium too high and the empty ones too low, so the real gap may be much wider than r²SCAN's, as it was by 1.5 to 2 eV in our tests of three dioxides.", "r²SCAN+rVV10 can choose the wrong magnetic order, or give one to a crystal that really has none."], "caution": "Some of these results are doubtful; see the notes after them.", "structure": {"cell": {"a": 10.913, "b": 10.539, "c": 6.738, "beta": 110.46}, "sites": [["Ag", "4i", 0.1471, 0, 0.6112], ["Am", "2a", 0, 0, 0], ["Br", "4i", 0.254, 0, 0.3232], ["Br", "4i", 0.4279, 0, 0.8228], ["Br", "8j", 0.084, 0.193, 0.801]], "relaxed_in": "r²SCAN+rVV10", "starting_structure": "a guess, made by putting other elements into another crystal's structure, with its cell estimated from like compounds, by learned potentials and a fit to DFT's volumes"}, "values": {"electron_mass_mₑ": 8.7, "electron_masses_by_direction_mₑ": {"at 12° from a": 5.4, "along b": 7.1, "at 12° from the normal to the ab plane": "over 50"}, "electron_mass_within_layers_mₑ": 9.8, "electron_density_of_states_mass_mₑ": 7.2, "effective_density_of_conduction_states_at_300_K_per_cm3": 4.9e+20, "distance_to_the_next_conduction_band_of_its_spin_eV": 0.09, "hole_mass_mₑ": 2.0, "hole_masses_by_direction_mₑ": {"at 10° from the normal to the bc plane": 0.83, "at 10° from c": 4.6, "along b": 8.9}, "hole_mass_within_layers_mₑ": 1.4, "hole_density_of_states_mass_mₑ": 4.9, "effective_density_of_valence_states_at_300_K_per_cm3": 2.7e+20, "distance_to_the_next_valence_band_of_its_spin_eV": 0.0}, "ground_state": {"method": "r²SCAN+rVV10", "program": "dft", "energy_above_hull_meV_per_atom": 93, "magnetic_order": "antiferromagnetic"}, "notes_on_the_results": {"notes": ["Electrons: 5.40 mₑ at 12° from a, 7.06 along b and 51 at 12° from the normal to the ab plane, with a harmonic mean of 8.66. Within the layers the mass runs from 5.40 mₑ at 12° from a to 51 at 12° from the normal to the ab plane, with a harmonic mean of 9.78, or 9.75 with the heavier counted as 50. Their density-of-states mass, with all bands and valleys, is 7.21 mₑ. At the edge's own wavevector, the next band of its spin lies 0.17 eV higher. Among the states within 0.1 eV of the edge, that vertical distance falls to about 0.09 eV.", "The gap of these bands, 0.22 eV, is well under HSE06's, 0.83, so their edges may be other states than the real ones, or have other shapes.", "The magnetic cell is twice as large as the crystal's primitive cell. That folds the bands, so the next band can be the same one, brought from another wavevector."]}, "run_times": {"this_property": ["r²SCAN+rVV10 single point with band energies, 8 runs (22 atoms, 72 k-points, spin-polarised): from 87 s (bands at 160 k-points) to 6.5 min (bands at 269 k-points) on 16 vCPUs, summing to 25 min.", "BoltzTraP2, band interpolation and Boltzmann transport (22 atoms, 18 bands, 587 irreducible k-points): 17 s on 4 vCPUs (AMD EPYC).", "Together these used 6.6 vCPU-hours."]}}